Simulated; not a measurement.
{"formula": "PrVO4", "space_group": "I4_1/amd", "property": "phonon spectrum", "method": {"name": "harmonic phonons by finite displacements in r²SCAN", "program": "Our DFT code for the forces and phonopy 4.13 for the dynamical matrices, with our own scripts for the force constants, their interpolation and the sums", "known_error": "In our tests of r²SCAN on insulators without moments, the highest optical frequency at Γ, without any longitudinal shift, was typically 1.3% from the measured one (91 crystals) and the entropy at 298 K 1.2% (62), with nine in ten within about 6 and 4%, but one soft polar mode was 30% too low. Those tests had phonopy's usual interpolation, and not this one, which hasn't been tested against measurement. It's least sure for the softest sound waves, which it can make too stiff or too soft, and so for the displacements, above all in layers, chains or molecules."}, "notes": ["The force constants are from frozen waves at 4 distinct wavevectors, on a superlattice that is at least 12 Å across.", "The LO–TO splitting is from Born charges and ε∞ found by perturbation theory in our DFT code with r²SCAN.", "The optical frequencies at Γ are without the shift of the longitudinal modes.", "The sums over the modes are given whether or not the crystal survives to each temperature, and leave out anharmonicity and thermal expansion.", "The sums also lack the part of the 4f electrons that are held in the core.", "An instability between the calculated wavevectors could be missed, as could a weak one to a uniform strain.", "The Debye temperature is that of a Debye spectrum with the same mean frequency, and can lie far from the usual one, which rests on the sound waves.", "Wavevectors q are in the reciprocal axes of the conventional cell.", "Our tests of these vibrations against measurement had no crystal with a partly filled 4f shell in the core.", "The remaining notes are on the crystal's structure and ground state.", "Pr is calculated as trivalent, with its 4f electrons held in the core, so their moment and levels are left out. Its PAW file is pslibrary's, regenerated with an added f projector that was set by agreement with VASP.", "Pr's filled 4f level can really lie above the anions' bands, and narrow the gap greatly.", "The gap in r²SCAN is usually too narrow, unless a real 4f level lies inside it."], "caution": "The crystal's structure or ground state is in some doubt; see the notes after the results.", "structure": {"origin_choice": 2, "cell": {"a": 7.415, "c": 6.479}, "sites": [["Pr", "4a", 0, 0.75, 0.125], ["V", "4b", 0, 0.25, 0.375], ["O", "16h", 0, 0.0717, 0.2075]], "relaxed_in": "r²SCAN", "starting_structure": "a calculated one from the Materials Project"}, "values": {"has_imaginary_modes": false, "highest_frequency_cm-1": 951, "optical_frequencies_at_gamma_cm-1": [84, 115, 115, 129, 157, 157, 159, 167, 167, 229, 242, 242, 243, 267, 269, 269, 307, 307, 335, 378, 378, 388, 449, 453, 475, 785, 785, 809, 814, 821, 821, 883, 894], "highest_longitudinal_frequency_at_gamma_cm-1": 951, "frequencies_at_zone_boundary_cm-1": {"q = (0, 0, 1)": [36, 36, 100, 100, 135, 135, 153, 153, 160, 160, 167, 167, 236, 236, 255, 255, 263, 263, 289, 289, 306, 306, 364, 364, 414, 414, 478, 478, 778, 778, 835, 835, 878, 878, 886, 886], "q = (1/2, 0, 1/2)": [63, 98, 112, 114, 121, 131, 138, 153, 175, 177, 183, 185, 224, 243, 251, 259, 270, 283, 284, 305, 327, 332, 343, 354, 401, 407, 454, 501, 788, 795, 796, 816, 836, 882, 887, 940], "q = (1/2, 1/2, 0)": [81, 81, 117, 117, 138, 138, 142, 142, 153, 153, 176, 176, 229, 229, 257, 257, 258, 258, 298, 298, 337, 337, 341, 341, 428, 428, 462, 462, 802, 802, 816, 816, 875, 875, 896, 896]}, "dispersion_cm-1": {"(ζ, 0, 0)": {"ζ = 0": [0, 0, 0, 84, 115, 115, 129, 157, 157, 159, 167, 207, 229, 242, 242, 243, 267, 269, 293, 307, 308, 335, 378, 378, 388, 449, 453, 475, 785, 809, 814, 821, 821, 883, 894, 920], "ζ = 1/2*": [30, 65, 107, 119, 127, 131, 134, 143, 155, 164, 164, 190, 231, 236, 246, 253, 263, 267, 281, 308, 314, 338, 339, 373, 407, 437, 458, 477, 784, 805, 815, 829, 850, 882, 888, 908], "ζ = 1": [36, 36, 100, 100, 135, 135, 153, 153, 160, 160, 167, 167, 236, 236, 255, 255, 263, 263, 289, 289, 306, 306, 364, 364, 414, 414, 478, 478, 778, 778, 835, 835, 878, 878, 886, 886]}, "(ζ, ζ, 0)": {"ζ = 0": [0, 0, 0, 84, 115, 115, 129, 157, 157, 159, 167, 207, 229, 242, 242, 243, 267, 269, 293, 307, 308, 335, 378, 378, 388, 449, 453, 475, 785, 809, 814, 821, 821, 883, 894, 920], "ζ = 1/4*": [46, 65, 82, 102, 114, 122, 135, 153, 156, 159, 170, 200, 230, 234, 246, 247, 268, 273, 284, 316, 317, 323, 363, 366, 402, 447, 453, 471, 791, 808, 812, 821, 841, 885, 889, 914], "ζ = 1/2": [81, 81, 117, 117, 138, 138, 142, 142, 153, 153, 176, 176, 229, 229, 257, 257, 258, 258, 298, 298, 337, 337, 341, 341, 428, 428, 462, 462, 802, 802, 816, 816, 875, 875, 896, 896]}, "(0, 0, ζ)": {"ζ = 0": [0, 0, 0, 84, 115, 115, 129, 157, 157, 159, 167, 167, 242, 242, 243, 267, 269, 269, 307, 307, 330, 335, 378, 378, 388, 453, 456, 475, 785, 785, 814, 821, 821, 883, 894, 951], "ζ = 1/2*": [69, 69, 93, 93, 105, 135, 135, 159, 174, 178, 186, 186, 219, 252, 252, 259, 275, 285, 285, 314, 321, 321, 345, 345, 394, 409, 456, 512, 794, 794, 794, 819, 819, 889, 889, 945], "ζ = 1": [36, 36, 100, 100, 135, 135, 153, 153, 160, 160, 167, 167, 236, 236, 255, 255, 263, 263, 289, 289, 306, 306, 364, 364, 414, 414, 478, 478, 778, 778, 835, 835, 878, 878, 886, 886]}}, "density_of_states": {"bin_width_cm-1": 50, "percent_of_modes": [1, 5, 15, 13, 6, 13, 10, 5, 5, 5, 0, 0, 0, 0, 0, 6, 7, 7, 3, 0]}, "mean_frequency_cm-1": 377, "mean_frequency_by_element_cm-1": {"Pr": 144, "V": 429, "O": 423}, "debye_temperature_of_the_mean_frequency_K": 724, "widest_gap_cm-1": 265, "branch_groups": [{"branches": 12, "range_cm-1": [0, 207], "kinetic_energy_percent": {"Pr": 44, "O": 41, "V": 15}}, {"branches": 12, "range_cm-1": [218, 378], "kinetic_energy_percent": {"O": 80, "V": 14}}, {"branches": 4, "range_cm-1": [388, 513], "kinetic_energy_percent": {"O": 87, "V": 12}}, {"branches": 8, "range_cm-1": [778, 951], "kinetic_energy_percent": {"O": 76, "V": 24}}], "zero_point_energy_meV_per_atom": 70.2, "vibrational_free_energy_meV_per_atom": {"50 K": 70, "100 K": 68, "200 K": 58, "298 K": 41, "600 K": -48, "1000 K": -221}, "vibrational_entropy_J_per_K_mol_atoms": {"50 K": 1.4, "100 K": 5.4, "200 K": 13.7, "298 K": 20.5, "600 K": 35.2, "1000 K": 47.1}, "isochoric_heat_capacity_J_per_K_mol_atoms": {"50 K": 3.2, "100 K": 8.8, "200 K": 15.3, "298 K": 18.6, "600 K": 22.7, "1000 K": 24.1}, "isochoric_specific_heat_at_298_K_J_per_g_K": 0.437, "mean_on_site_force_constant_N_per_m": {"Pr": 211, "V": 810, "O": 235}, "rms_displacement_along_one_axis_at_298_K_Å": {"Pr": 0.072, "V": 0.071, "O": 0.101}, "rms_displacement_along_one_axis_at_0_K_Å": {"Pr": 0.032, "V": 0.037, "O": 0.062}, "rms_displacement_by_axis_at_298_K_Å": {"Pr": {"c": 0.061, "perpendicular to c": 0.076}, "V": {"c": 0.058, "perpendicular to c": 0.077}, "O": {"c": 0.086, "perpendicular to c": 0.108}}}, "measured": ["Measured: highest zone-centre phonon 869 cm⁻¹ (Raman)."], "ground_state": {"method": "r²SCAN", "program": "our DFT code", "energy_above_hull_meV_per_atom": 0, "magnetic_order_without_4f_moments": "none"}, "notes_on_the_results": {"notes": ["For the interpolation, each force constant, apart from the dipoles' part, which is summed by Ewald's method, is shared among its pair's periodic images, with weights that fall as the seventh power of their distance, and the shares are then adjusted to meet Born and Huang's conditions of rotational invariance and zero stress. That leaves the modes at the superlattice's own wavevectors as they were calculated.", "The zone's boundary is listed only where a wave doubles the cell. The softest mode there has 61% of its kinetic energy on Pr, 21% on O and 18% on V, and moves the atoms mostly perpendicular to c.", "The dispersion's lines are in the reciprocal axes of the conventional cell, and run from Γ up to the wave that doubles the primitive cell. A point with * is interpolated, which is least sure for the lowest branches, and can make a real mode imaginary, or an imaginary one real. At ζ = 0 the longitudinal modes have their shift for that direction.", "The remaining notes are on the crystal's structure and ground state.", "Learned potentials relaxed some other structures of this formula and put them higher, and DFT didn't calculate them, so one may still be lower."]}, "run_times": {"this_property": ["Our DFT code, r²SCAN single point, 9 runs (12 atoms, 128 k-points): 12 to 34 s each on 4 vCPUs (AMD EPYC), summing to 4.2 min.", "Our DFT code, r²SCAN single point, 19 runs (24 atoms, 64 k-points): 17 to 33 s each on 16 vCPUs, summing to 7.4 min.", "Our DFT code, r²SCAN DFPT permittivity and Born charges with their ground state (12 atoms, 45 k-points): 78 s on 4 vCPUs (AMD EPYC).", "phonopy, phonon spectrum and thermal properties from given force constants (12 atoms): 11 s on 4 vCPUs (Intel Xeon).", "phonopy, phonon spectrum and thermal properties from given force constants (12 atoms): 27 s on 1 vCPU (Intel Xeon).", "phonopy, phonon density of states from given force constants (12 atoms): 11 s on 1 vCPU (Intel Xeon).", "phonopy, phonon dispersion from given force constants (12 atoms): 1 s on 1 vCPU (Intel Xeon).", "Together these used 2.4 vCPU-hours."]}}